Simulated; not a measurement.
{"material": "amorphous Zr₆₄Hf₃₆ oxide", "nominal_atomic_percent": {"Hf": 12.0, "O": 66.67, "Zr": 21.33}, "how_its_cells_were_made": "The learned potential PET-MAD-S 1.6 cooled 6 melts of about 100 atoms (starting temperature 4000 to 4500 K) at 88 to 98 K/ps, with its pressure corrected to DFT's, to 45% of their starting temperature, and then to 300 K in a few ps. VASP, in r²SCAN+rVV10 without spin, then relaxed each glass's atoms and volume at 0 K. Springs kept the hot anions from pairing. So fast a quench leaves more disorder than a real glass has, and the composition may really crystallise or unmix.", "cell": "Number 6 of 6. One cell's values scatter about the glass's.", "atoms_in_the_cell": {"Hf": 12, "O": 68, "Zr": 22}, "structure": {"method": "A learned potential's quench, last relaxed in r²SCAN+rVV10 by our DFT code.", "cubic_cell_side_angstrom": 10.783, "positions_angstrom": {"Hf": [[6.69, 8.34, 3.36], [9.62, 8.49, 7.53], [7.8, 1.82, 1.16], [10.31, 2.18, 3.08], [6.75, 6.0, 6.57], [2.76, 8.73, 2.26], [5.25, 3.84, 1.25], [2.94, 5.99, 0.8], [7.97, 6.62, 1.0], [3.08, 9.28, 5.96], [7.52, 4.34, 9.53], [10.5, 9.63, 0.41]], "O": [[6.48, 10.38, 3.58], [3.79, 3.15, 9.79], [2.89, 7.95, 0.31], [1.4, 1.87, 2.21], [4.62, 8.17, 3.12], [0.89, 0.47, 10.58], [6.35, 2.47, 2.51], [3.48, 10.51, 1.82], [8.02, 7.7, 6.72], [6.36, 0.37, 0.72], [2.98, 4.01, 1.58], [9.6, 4.4, 9.76], [6.61, 0.26, 8.85], [8.61, 1.0, 2.75], [7.79, 5.14, 5.04], [6.05, 7.28, 4.97], [8.32, 2.36, 8.9], [1.17, 5.88, 10.6], [5.37, 2.24, 7.86], [1.57, 5.47, 7.43], [9.83, 9.94, 6.04], [4.63, 10.24, 7.01], [0.04, 2.81, 7.7], [8.91, 1.69, 5.97], [7.26, 6.44, 9.83], [3.39, 5.96, 9.16], [8.97, 0.26, 0.07], [1.08, 3.05, 10.27], [3.24, 7.27, 5.65], [0.71, 8.12, 6.26], [2.66, 4.99, 4.6], [5.34, 4.83, 3.04], [9.7, 2.6, 0.94], [6.68, 8.26, 1.3], [2.03, 9.15, 4.18], [10.5, 0.4, 4.18], [0.5, 8.84, 9.48], [0.83, 2.54, 4.77], [4.02, 2.31, 3.98], [6.28, 2.09, 5.46], [7.8, 6.62, 3.0], [9.0, 8.35, 0.39], [5.29, 4.83, 5.69], [2.76, 6.64, 2.64], [4.0, 10.7, 4.66], [3.1, 2.83, 6.72], [7.36, 4.6, 0.87], [0.34, 4.18, 2.78], [0.63, 9.14, 2.06], [5.48, 7.36, 7.54], [1.96, 0.12, 6.68], [10.67, 0.37, 8.24], [4.37, 1.92, 1.09], [6.38, 2.83, 10.5], [2.66, 8.64, 8.06], [8.26, 9.23, 8.74], [5.68, 8.84, 9.61], [7.23, 10.53, 6.34], [4.92, 5.71, 0.48], [8.69, 9.02, 3.84], [3.27, 0.57, 9.67], [8.69, 3.49, 3.45], [5.76, 4.93, 8.44], [10.35, 6.74, 8.3], [8.18, 4.82, 7.58], [0.04, 6.97, 3.99], [10.4, 5.08, 5.63], [9.73, 5.9, 1.56]], "Zr": [[10.23, 4.75, 7.62], [1.33, 6.27, 5.49], [2.4, 1.88, 0.46], [7.31, 1.55, 7.31], [5.25, 6.86, 9.51], [4.35, 6.33, 4.22], [1.59, 7.03, 8.87], [4.33, 1.45, 6.03], [10.25, 1.92, 9.56], [0.11, 1.2, 6.25], [3.89, 4.08, 8.07], [4.86, 0.67, 2.86], [7.35, 9.58, 10.58], [2.3, 3.33, 3.59], [6.37, 9.2, 7.61], [10.78, 4.46, 0.7], [6.59, 3.73, 4.26], [5.14, 1.32, 9.82], [0.0, 9.0, 4.32], [9.41, 5.43, 3.72], [1.79, 10.35, 8.72], [8.31, 0.06, 4.6]]}}, "density": {"method": "The volume that VASP's r²SCAN+rVV10 gave after the learned potential's quench.", "known_error": "It was 4% from the measured density (root mean square) in 45 oxide glasses and dense films.", "g_per_cm3": 6.94}, "thermal_conductivity": {"method": "Calculated by the harmonic theory of Allen and Feldman, in r²SCAN+rVV10 without spin, by our plane-wave PAW DFT code. That relaxed the cell's atoms again at its volume, to 0.003 eV/Å, and found its force constants by perturbation theory, at 500 eV and Γ. They were interpolated to 4×4×4 wavevectors, with the long-ranged forces of the Born charges. A mode's diffusivity sums its couplings to the others by the heat flux, and we gave that sum's delta function a Gaussian's standard deviation of 1.1 meV, which is four spacings of the lower half of the modes. The modes have Bose–Einstein statistics, and the structure is frozen at every temperature. Anharmonicity, the long free paths of sound waves, any electrons' heat and a film's interfaces are left out.", "known_error": "It usually reads low, and it failed its check on films. For about 55 bulk oxide glasses at room temperature, it gave a median 0.8 of the measured value, and 0.65 to 1.1 for eight in ten. About a quarter of those were measured as diffusivities, which we multiplied by our own heat capacities. For 19 oxide and nitride films the median was 0.8 too, but that range was 0.5 to 1.6, and it predicted the changes between one laboratory's films no better than assuming none. In–Zn and In–Ga–Zn oxides read 0.45 to 0.75, and no oxide of Hf or Zr could be checked. Other temperatures are nearly unchecked, and the cold values can be much lower still, as Si₃N₄'s was at 100 K.", "at_300_k_w_per_m_k": 0.939, "along_x_y_and_z_at_300_k_w_per_m_k": [0.968, 0.926, 0.923], "by_temperature_w_per_m_k": {"100 K": 0.438, "150 K": 0.629, "200 K": 0.769, "250 K": 0.869, "300 K": 0.939, "400 K": 1.02, "500 K": 1.07, "600 K": 1.1}}, "dielectric_response": {"method": "Perturbation theory in r²SCAN+rVV10 by our DFT code, on a shifted 2×2×2 mesh, with the ions' part from the harmonic modes at Γ. One soft mode can dominate that part in a cell.", "known_error": "These weren't themselves checked against measurements. In 356 oxide cells both constants were a median 2% above those of a method in VASP, whose static constant erred by about 25% against measured oxides. That one was 1.6 to 1.8 times too high for five of nine films with much La or Zr, and only 0.4 to 0.6 of the four highest measured constants, those of Nb₂O₅, SrTa₂O₆, LaLuO₃ and a bismuth borate.", "electronic_dielectric_constant": 4.63, "static_dielectric_constant": 20.7, "mean_born_charges_e": {"Hf": 5.02, "O": -2.55, "Zr": 5.14}}, "run_times": ["r²SCAN+rVV10 relaxation, perturbation theory with a field and Allen–Feldman sums in our DFT code (102 atoms): 699 s on 16 vCPUs (AMD EPYC)."]}